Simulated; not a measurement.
{"formula": "TiBr2", "space_group": "P6_3mc", "property": "effective masses", "method": {"name": "r²SCAN+U+rVV10 without spin–orbit coupling or phonons, as the bare bands' conductivity masses, averaged over each edge's carriers at 300 K", "program": "The DFT code and BoltzTraP2 26.3.1"}, "notes": ["A carrier's mass is the harmonic mean over directions.", "The distance to the next band is the least at one k-point, among the states within 0.1 eV of the edge.", "The masses are averaged over magnetic domains.", "Spin–orbit coupling splits a degenerate valence top, and can make the holes' density-of-states mass lighter.", "The moments are held in their order, which a real crystal may have lost at 300 K. Another order, even of nearly the same energy, can halve or double a heavy mass.", "Values are capped at 50 mₑ. A heavier mass is only rough, and the interpolation's noise can make it far too light.", "These masses can depend strongly on the U, and with the same U two codes differed by a quarter in one of our tests. Real carriers in such a crystal may hop as small polarons, which are left out.", "The remaining notes are on the crystal's structure and ground state.", "In our tests on five chlorides and bromides, the gap in r²SCAN with a U was up to 1.5 eV too narrow.", "r²SCAN+U+rVV10 can choose the wrong magnetic order, or give one to a crystal that really has none."], "caution": "Some of these results are doubtful; see the notes after them.", "values": {"electron_mass_mₑ": 4.1, "electron_masses_by_direction_mₑ": {"in the ab plane": 3.0, "along c": 20}, "electron_density_of_states_mass_mₑ": 3.7, "effective_density_of_conduction_states_at_300_K_per_cm3": 1.8e+20, "distance_to_the_next_conduction_band_of_its_spin_eV": 0.0, "hole_mass_mₑ": 7.4, "hole_masses_by_direction_mₑ": {"in the ab plane": 5.1, "along c": "over 50"}, "hole_density_of_states_mass_mₑ": 18, "effective_density_of_valence_states_at_300_K_per_cm3": 2e+21, "distance_to_the_next_valence_band_of_its_spin_eV": 0.0}, "structure": {"cell": {"a": 3.893, "c": 12.475}, "sites": [["Ti", "2b", "1/3", "2/3", 0], ["Br", "2a", 0, 0, 0.1218], ["Br", "2b", "1/3", "2/3", 0.3783]], "relaxed_in": "r²SCAN+U+rVV10 (U = 1.4 eV on Ti)", "starting_structure": "a calculated one from the Open Quantum Materials Database"}, "ground_state": {"method": "r²SCAN+U+rVV10", "program": "dft", "energy_above_hull_meV_per_atom": 0, "magnetic_order": "antiferromagnetic"}, "notes_on_the_results": {"notes": ["Holes: 5.07 mₑ in the ab plane and 80 along c, with a harmonic mean of 7.38. Their density-of-states mass, with all bands and valleys, is 18.4 mₑ. Two bands of one spin meet at the edge, to within 5 meV.", "The magnetic cell is twice as large as the crystal's primitive cell. That folds the bands, so the next band can be the same one, brought from another wavevector.", "The remaining notes are on the crystal's structure and ground state.", "The crystal's relaxation moved far from the starting structure.", "The crystal's relaxation began in space group Pmn2_1 with 12 atoms in the primitive cell, and ended within 0.03 Å of the higher symmetry of space group P6_3mc.", "The lowest calculated mixture of competing phases rests on the fitted energy of Ti, with which that metal's compounds are usually off by 0.1 eV for each of its atoms, and seldom by over 0.3. Alloys and other metal-rich compounds of Ti are left out in r²SCAN+U+rVV10, and one of them might lower the mixture."], "on_the_method": {"known_error": "We have no test on magnets or on bands as narrow as its electrons' and holes', whose masses depend strongly on the functional and the U, and whose real carriers often hop as small polarons."}}, "run_times": {"this_property": ["r²SCAN+U+rVV10 single point with band energies, 6 runs (12 atoms, 112 k-points, spin-polarised): from 13 s (bands at 1 k-point) to 70 s (bands at 320 k-points) on 16 vCPUs (Intel Xeon), summing to 4.2 min.", "BoltzTraP2, band interpolation and Boltzmann transport (12 atoms, 12 bands, 361 irreducible k-points): 4 s on 4 vCPUs (AMD EPYC).", "Together these used 67 vCPU-minutes."]}}